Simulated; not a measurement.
{"formula": "CsBaNpBr6", "space_group": "P-31c", "property": "electric field gradients and quadrupole couplings", "method": {"name": "r²SCAN+U (U = 1 eV on Np)", "program": "dft", "known_error": "In our tests on 74 crystals, none a known magnet or with a U, 83 quadrupole couplings lay typically 10% from the measured ones, but small ones can be far off, and in four salts with nearly degenerate d orbitals Fe's Mössbauer splittings were mostly 1.6 to 3 times too large."}, "notes": ["The gradients are for atoms at rest. Vzz is the tensor's principal value of largest size. A coupling is the size of eQVzz/h, for the isotope's tabulated quadrupole moment Q (Stone, IAEA, INDC(NDS)-0833, 2021).", "Spin–orbit coupling is left out, which can move the gradients at and beside Np. In our tests it moved some heavy elements' by next to nothing, and Bi's in Bi₂Se₃ by over half.", "The gradients are those of the magnetic state, whose order, uneven filling of the orbitals or slight distortion can give a site a gradient or an asymmetry that the structure's symmetry forbids. Where it makes a site's atoms differ, the largest is given. An NQR line leaves out the hyperfine field of that order, which would split it.", "The remaining notes are on the crystal's structure and ground state.", "The ground state's moments on neptunium are the spins alone, without the orbital moments that spin–orbit coupling brings. The real moments on neptunium, and their order, may be quite different, or they may vanish.", "With spin–orbit coupling a gap in r²SCAN+U is usually too narrow, so it needn't be nearer the real one than the gap without.", "r²SCAN+U can choose the wrong magnetic order, or give one to a crystal that really has none."], "caution": "The crystal's structure or ground state is in some doubt; see the notes after the results.", "values": {"sites": {"Cs": {"Vzz_1e21_V_per_m2": 0.58, "asymmetry": 0.0, "isotope": "133Cs", "quadrupole_coupling_size_MHz": 0.048, "highest_NQR_line_MHz": 0.01}, "Ba": {"Vzz_1e21_V_per_m2": 4.45, "asymmetry": 0.0, "isotope": "137Ba", "quadrupole_coupling_size_MHz": 25.4, "highest_NQR_line_MHz": 12.7}, "Np": {"Vzz_1e21_V_per_m2": null}, "Br": {"Vzz_1e21_V_per_m2": 6.3, "asymmetry": 0.78, "Vzz_axis": "towards a neighbouring Np", "isotope": "79Br", "quadrupole_coupling_size_MHz": 47.0, "highest_NQR_line_MHz": 25.8}}}, "structure": {"cell": {"a": 8.182, "c": 14.662}, "sites": [["Cs", "2b", 0, 0, 0], ["Ba", "2c", "1/3", "2/3", 0.25], ["Np", "2d", "2/3", "1/3", 0.25], ["Br", "12i", 0.0278, 0.3851, 0.6374]], "relaxed_in": "r²SCAN+U (U = 1 eV on Np)", "starting_structure": "a calculated one from the Alexandria database"}, "ground_state": {"method": "r²SCAN+U", "program": "dft", "energy_above_hull_meV_per_atom": 57, "magnetic_order": "ferromagnetic", "kind_of_order_is_decided_in_this_method": false}, "notes_on_the_results": {"notes": ["In 10²¹ V/m², Vzz comes out as +5.9 (asymmetry 0.00) at Np. That isn't given as a value, since the f shell may be partly filled, and this calculation can't be relied on for which of its orbitals are filled.", "By Löwdin's projections, Br's p orbital along the axis of Vzz holds 1.76 electrons, and the two across it 1.84 each on average. These counts move charge from anions to cations, so they compare only between sites with like neighbours, and to about 0.03 electron. In our tests an imbalance of under 0.2 electron followed the gradient poorly.", "The remaining notes are on the crystal's structure and ground state.", "The magnetic order is undecided, since the lowest states are too close to rank with confidence. The spins lie 8.2 Å or more apart and hardly couple, so they would be paramagnetic at all but the lowest temperatures.", "The electrons with a U may settle in several states, and this is the lowest that a search found in this cell."]}, "run_times": {"this_property": ["r²SCAN+U single point with electric field gradients (18 atoms, 75 k-points, spin-polarised): 32 s on 16 vCPUs (AMD EPYC).", "r²SCAN+U single point (18 atoms, 75 k-points, spin-polarised): 49 s on 16 vCPUs (Intel Xeon).", "Together these used 22 vCPU-minutes."]}}